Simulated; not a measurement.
{"formula": "MnSb2", "space_group": "Pnnm", "property": "a calculation that gave no result", "of": {"calculation": "magnetocrystalline anisotropy", "settings": {"functional": "r2SCAN", "self-consistent": false}}, "method": {"name": "magnetocrystalline anisotropy, for the crystal as relaxed in r²SCAN", "program": "dft"}, "notes": ["The remaining notes are on the crystal's structure and ground state.", "r²SCAN can give a metal moments that are too large, or that the real one lacks, and can choose the wrong order.", "r²SCAN's large moments on Mn made several metals' volumes over 5% too large in our tests."], "caution": "The crystal's structure or ground state is in some doubt; see the notes after the results.", "structure": {"cell": {"a": 5.67, "b": 6.761, "c": 3.805}, "sites": [["Mn", "2a", 0, 0, 0], ["Sb", "4g", 0.1945, 0.3669, 0]], "relaxed_in": "r²SCAN", "starting_structure": "a calculated one, made by putting other elements into a structure from the Materials Project or the Crystallography Open Database and relaxing it with the learned potential PET-OMat"}, "ground_state": {"method": "r²SCAN", "program": "dft", "energy_above_hull_meV_per_atom": 48, "magnetic_order": "antiferromagnetic"}, "notes_on_the_results": {"notes": ["The anisotropy is not settled, since the spins' response to spin–orbit coupling comes out unstable. An unstable response may be the method's fault, or the calculated collinear order may be no minimum.", "The remaining notes are on the crystal's structure and ground state.", "The crystal's relaxation moved far from the starting structure.", "Another structure of this formula, one built by analogy in space group Pnnm too, with much the same sites, lies 13 meV per atom below the crystal.", "A non-collinear magnetic order, of which none was calculated, is likely to be lower."]}, "run_times": {"this_calculation": ["r²SCAN single point with force-theorem magnetic anisotropy, stopped by an error, 3 runs (12 atoms, 150 k-points, spin-polarised): 53 s to 2.0 min each on 16 vCPUs (AMD EPYC), summing to 3.8 min."]}}